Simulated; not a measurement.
{"material": "amorphous Sb₃₄Te₆₆", "family": "selector and phase-change alloys", "design": {"base": "Te", "second": "Sb", "second_percent": 34, "third": null, "third_percent": 0, "fourth": null, "fourth_percent": 0}, "nominal_atomic_percent": {"Sb": 34.0, "Te": 66.0}, "method": "One cell of this glass, which learned potentials quenched from the melt and DFT then relaxed. One cell's values scatter about the glass's. The melts were cooled under a load, which was chosen to bring six trial glasses near their measured densities. So fast a quench leaves more disorder than a real glass has, and the composition may really crystallise or unmix. VASP then calculated the cells in r²SCAN+rVV10 at one k-point, without spin. A cell counts as relaxed if no force is over 0.15 eV/Å. A learned potential proposes how the ions follow a strain or a field, and directions in which it slides are pinned. That can leave one cell's modulus a fifth too high. The moduli are Voigt's averages, an upper bound. Neighbours are counted within 0.4 Å of the sum of their covalent radii but not across four-membered rings, and their means are over the atoms. The mean bond length averages each kind of bond's median. The formation energy is from the elements' crystals and molecules, whose runs had their own cutoff and k-meshes, with no correction. The electrons' responses are plain r²SCAN's. The spectrum is of independent electrons on a finer mesh, with the empty bands raised by HSE06's shift. Tauc's line is fitted where α is 100,000 to 400,000 per cm. The index is at 1550 nm, from that spectrum alone. The index leaves out the defects' absorption, below the Tauc gap or under 0.25 eV in r²SCAN. A nearly gapless cell's index can be a fifth from the others'.", "check_against_measurements": {"summary": "Against measurements on chalcogenide films and glasses, this method's mean error, and its root-mean-square error in a change, were: density 3% low and 4% (32 cases, and 1 with no value); Young's modulus 14% low and 20% (32 cases); index 7% high and 11% (18 cases); dielectric constant κ 4% high and 24% (8 cases, and 2 with no value); Tauc gap 22% low and 29% (27 cases). Over amorphous materials of all sorts, they were 1% high and 2% for 50 bond lengths, and 1% high and 13% for 53 coordination numbers. Between like materials the Tauc gap did no better than predicting no change. There were too few cases to judge dielectric constant κ. No formation energy or thermal conductivity was compared.", "properties": {"density": {"bar": "met", "least_change_taken_as_resolved": "10%"}, "Young's modulus": {"bar": "missed, with an error in a change of 20%, against a bar of 13% and 44% for predicting no change", "least_change_taken_as_resolved": "22%"}, "refractive index": {"bar": "missed, with an error in a change of 11%, against a bar of 3.5% and 22% for predicting no change", "least_change_taken_as_resolved": "13%"}, "mean bond length": {"bar": "missed, with an error in a change of 2.7% among films, against a bar of 2% and 22% for predicting no change", "least_change_taken_as_resolved": "4%"}, "mean coordination number": {"bar": "missed, with an error in a change of 13% (15% among films), against a bar of 10% and 69% for predicting no change", "least_change_taken_as_resolved": "17%"}}, "failed": {"Tauc gap, between like materials": "an error in a change of 29%, against a bar of 9% and 24% for predicting no change"}}, "atoms_in_the_cell": {"Sb": 34, "Te": 66}, "density_g_per_cm3": 5.897, "youngs_modulus_gpa": 19.858, "mean_coordination": 2.56, "mean_bond_length_angstrom": 2.902, "formation_energy_ev_per_atom": 0.012, "refractive_index": 5.336, "tauc_gap_ev": 0.62, "bulk_modulus_gpa": 18.573, "shear_modulus_gpa": 7.512, "hse06_gap_between_levels_at_gamma_ev": 0.773, "failures": ["It gave no response to a field. The electrons didn't reach self-consistency."], "structure_from_the_learned_potential": {"cubic_cell_side_angstrom": 15.023, "positions_angstrom": {"Sb": [[7.871, 1.279, 4.874], [13.438, 0.189, 5.852], [1.655, 4.059, 12.51], [14.993, 10.827, 10.445], [8.657, 11.987, 1.898], [7.525, 9.849, 13.45], [8.389, 0.882, 9.623], [15.017, 11.087, 5.4], [5.041, 4.969, 14.592], [3.416, 14.693, 1.122], [4.339, 14.171, 5.884], [8.822, 3.605, 13.203], [1.082, 3.359, 5.094], [8.379, 4.97, 8.971], [14.576, 11.592, 1.521], [4.408, 7.69, 2.9], [1.32, 7.032, 0.231], [2.976, 11.422, 13.642], [13.718, 2.145, 13.103], [9.782, 1.133, 2.611], [3.416, 6.251, 7.351], [0.001, 2.654, 8.982], [11.915, 7.028, 5.045], [9.447, 14.167, 13.282], [11.947, 4.853, 0.771], [12.301, 7.171, 9.225], [11.481, 10.394, 7.868], [8.093, 8.45, 4.69], [5.889, 8.187, 10.034], [4.307, 9.72, 6.918], [8.299, 6.148, 1.484], [2.431, 14.813, 11.676], [5.185, 2.957, 11.025], [8.164, 12.753, 6.935]], "Te": [[11.117, 1.853, 14.267], [14.339, 6.472, 3.663], [0.704, 9.426, 12.887], [4.771, 9.353, 12.697], [5.419, 13.228, 14.029], [0.608, 13.409, 3.827], [12.067, 4.664, 6.649], [9.331, 11.954, 9.607], [13.871, 12.784, 12.161], [6.758, 13.701, 4.356], [6.173, 7.628, 0.225], [6.62, 5.307, 12.031], [7.431, 3.366, 0.812], [5.663, 14.132, 8.492], [13.795, 12.561, 7.48], [12.306, 9.604, 10.733], [14.141, 1.177, 1.794], [10.105, 3.054, 10.331], [13.707, 8.428, 7.076], [9.294, 4.266, 6.342], [3.65, 0.937, 9.268], [9.864, 7.972, 7.916], [6.229, 10.73, 8.918], [2.73, 12.092, 7.024], [2.125, 1.704, 2.598], [10.247, 6.22, 13.99], [2.906, 5.336, 1.904], [2.979, 12.139, 10.888], [13.199, 4.115, 11.002], [6.596, 5.972, 3.947], [1.057, 0.954, 6.607], [3.882, 3.327, 5.949], [8.605, 8.454, 11.272], [6.229, 6.92, 7.386], [10.79, 14.175, 10.481], [3.221, 12.62, 3.099], [13.122, 7.377, 1.369], [6.565, 2.931, 8.328], [14.72, 6.334, 11.579], [7.299, 12.448, 11.995], [9.74, 0.116, 6.706], [14.952, 14.833, 10.373], [0.207, 5.072, 7.278], [2.775, 8.513, 9.088], [2.168, 9.465, 1.433], [12.585, 13.788, 1.016], [15.009, 3.914, 14.886], [12.89, 10.44, 3.522], [7.328, 1.039, 12.369], [2.519, 7.877, 5.128], [4.789, 2.564, 3.424], [13.286, 10.309, 14.15], [13.03, 2.534, 3.997], [9.471, 8.872, 2.275], [1.149, 13.967, 14.615], [5.867, 11.355, 1.191], [12.522, 1.595, 8.125], [9.893, 11.135, 5.429], [10.436, 4.89, 3.205], [3.084, 6.474, 12.936], [7.954, 14.72, 0.95], [10.275, 11.434, 14.619], [5.944, 10.2, 4.136], [2.992, 4.271, 9.729], [3.731, 2.328, 13.637], [11.114, 13.676, 3.411]]}}, "structure_relaxed_by_dft": {"cubic_cell_side_angstrom": 15.237, "positions_angstrom": {"Sb": [[7.764, 1.637, 4.711], [13.513, 0.16, 5.862], [1.563, 4.313, 12.638], [15.183, 11.183, 10.567], [8.67, 12.623, 1.946], [7.737, 9.798, 13.767], [8.589, 1.108, 9.825], [15.082, 11.225, 5.629], [4.904, 5.257, 14.929], [3.808, 14.461, 1.395], [4.24, 14.47, 6.198], [8.683, 3.667, 13.56], [1.222, 3.058, 4.823], [8.409, 5.11, 9.243], [14.757, 11.374, 1.488], [4.269, 7.982, 3.088], [1.034, 7.324, 0.4], [3.258, 11.28, 13.576], [14.053, 1.873, 13.908], [9.419, 1.663, 2.193], [3.335, 6.267, 7.438], [0.13, 2.6, 8.918], [12.309, 7.31, 5.573], [9.481, 14.28, 13.385], [12.132, 4.691, 0.916], [12.515, 7.415, 9.556], [11.444, 10.734, 8.123], [8.339, 9.227, 5.146], [6.809, 8.492, 10.008], [4.273, 9.879, 6.907], [8.478, 6.127, 1.984], [2.811, 14.843, 11.933], [5.081, 2.982, 11.152], [8.274, 13.322, 6.677]], "Te": [[11.331, 2.008, 14.633], [14.472, 6.184, 4.113], [0.585, 9.366, 12.702], [5.322, 9.208, 12.351], [5.525, 13.156, 13.991], [0.401, 13.326, 3.722], [12.173, 4.896, 7.075], [9.416, 12.445, 9.486], [14.304, 13.049, 12.507], [6.591, 14.285, 4.334], [6.262, 7.656, 0.507], [6.5, 5.303, 12.412], [7.195, 3.337, 0.832], [5.833, 14.43, 8.675], [13.863, 13.008, 7.498], [12.397, 10.022, 10.832], [14.764, 0.549, 1.324], [10.174, 3.379, 10.646], [14.109, 8.551, 7.463], [9.439, 4.591, 6.662], [3.631, 0.811, 9.399], [9.991, 8.3, 7.95], [6.865, 10.889, 8.56], [2.641, 12.218, 7.219], [2.553, 1.672, 2.196], [10.064, 6.256, 14.771], [2.651, 5.665, 2.07], [3.027, 12.089, 10.881], [13.727, 3.858, 11.0], [6.198, 6.11, 4.369], [1.018, 0.694, 6.335], [3.981, 3.0, 5.96], [9.138, 8.538, 11.662], [6.133, 6.975, 7.023], [11.01, 14.467, 10.875], [3.144, 12.849, 3.641], [13.482, 7.298, 1.768], [6.661, 3.009, 8.517], [14.689, 6.45, 11.436], [7.531, 12.389, 12.155], [9.824, 0.444, 6.382], [0.168, 15.11, 10.936], [0.271, 4.779, 7.061], [3.186, 8.518, 9.24], [2.059, 9.764, 1.486], [12.581, 13.719, 0.851], [15.16, 4.164, 15.088], [13.081, 10.452, 3.682], [7.324, 1.048, 12.427], [2.389, 8.266, 5.322], [4.905, 2.862, 3.32], [13.575, 9.971, 14.256], [13.724, 2.364, 3.172], [9.691, 8.684, 2.741], [1.687, 13.564, 14.86], [5.986, 11.517, 1.23], [12.779, 1.562, 8.215], [10.023, 11.562, 5.269], [10.624, 4.431, 3.324], [3.036, 6.676, 13.241], [7.721, 14.977, 0.754], [10.373, 11.709, 15.024], [5.942, 10.519, 4.093], [2.951, 4.424, 9.84], [3.475, 2.365, 13.623], [11.175, 14.449, 3.117]]}}, "run_times": ["melt and quench on a learned NEP in LAMMPS, and an anneal on PET-MAD-S 1.6, 6 runs (100 atoms): 975 to 1,348 s each on 4 vCPUs (AMD EPYC).", "r²SCAN+rVV10 relaxation in VASP, 6 runs (100 atoms): 691 to 2,427 s each on 16 vCPUs (AMD EPYC, Intel Xeon).", "r²SCAN response to a field in VASP, with no result, 3 runs: 6,711 to 9,526 s each on 16 vCPUs (AMD EPYC, Intel Xeon).", "r²SCAN+rVV10 elastic constants in VASP, 6 runs (100 atoms): 945 to 2,268 s each on 16 vCPUs (AMD EPYC, Intel Xeon).", "HSE06 levels in VASP, 4 runs (100 atoms): 218 to 296 s each on 16 vCPUs (AMD EPYC).", "r²SCAN optical spectrum in VASP, 4 runs (100 atoms): 473 to 1,050 s each on 16 vCPUs (AMD EPYC, Intel Xeon).", "r²SCAN response to a field in VASP (100 atoms): 4,289 s on 16 vCPUs (Intel Xeon)."]}